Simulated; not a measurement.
{"formula": "CaCuGe2O6", "space_group": "P2_1/c", "property": "electric field gradients and quadrupole couplings", "method": {"name": "r²SCAN+U (U = 3 eV on Cu)", "program": "dft", "known_error": "In our tests on 74 crystals, none a known magnet or with a U, 83 quadrupole couplings lay typically 10% from the measured ones, but small ones can be far off, and in four salts with nearly degenerate d orbitals Fe's Mössbauer splittings were mostly 1.6 to 3 times too large."}, "notes": ["The gradients are for atoms at rest. Vzz is the tensor's principal value of largest size. A coupling is the size of eQVzz/h, for the isotope's tabulated quadrupole moment Q (Stone, IAEA, INDC(NDS)-0833, 2021). A site's number counts its element's sites in the structure's order.", "The gradients are those of the magnetic state, whose order, uneven filling of the orbitals or slight distortion can give a site a gradient or an asymmetry that the structure's symmetry forbids. Where it makes a site's atoms differ, the largest is given. An NQR line leaves out the hyperfine field of that order, which would split it.", "The remaining notes are on the crystal's structure and ground state.", "In our tests on ten oxides and oxychlorides of divalent Cu, the gap in r²SCAN with a U missed measured ones by 0.4 eV on average, and was from 1.0 too narrow to 0.4 too wide.", "r²SCAN+U can choose the wrong magnetic order, or give one to a crystal that really has none."], "caution": "Some of these results are doubtful; see the notes after them.", "structure": {"cell": {"a": 10.125, "b": 9.215, "c": 5.192, "beta": 104.03}, "sites": [["Ca", "4e", 0.2146, 0.0462, 0.0283], ["Cu", "4e", 0.2742, 0.662, 0.03], ["Ge", "4e", 0.0076, 0.1487, 0.4182], ["Ge", "4e", 0.45, 0.1508, 0.6557], ["O", "4e", 0.0648, 0.5229, 0.8267], ["O", "4e", 0.1002, 0.2507, 0.6957], ["O", "4e", 0.1597, 0.68, 0.2783], ["O", "4e", 0.351, 0.0137, 0.7287], ["O", "4e", 0.3735, 0.6373, 0.7589], ["O", "4e", 0.398, 0.1915, 0.3088]], "relaxed_in": "r²SCAN+U (U = 3 eV on Cu)", "starting_structure": "a measured one from the Crystallography Open Database"}, "values": {"sites": {"Ca": {"Vzz_1e21_V_per_m2": -3.53, "asymmetry": 0.36, "isotope": "43Ca", "quadrupole_coupling_size_MHz": 3.48, "highest_NQR_line_MHz": 0.735}, "Cu": {"Vzz_1e21_V_per_m2": -17.1, "asymmetry": 0.53, "Vzz_axis": "at 85° to its shortest bond (to O)", "isotope": "63Cu", "quadrupole_coupling_size_MHz": 90.9, "highest_NQR_line_MHz": 47.5}, "Ge1": {"Vzz_1e21_V_per_m2": 8.14, "asymmetry": 0.46, "isotope": "73Ge", "quadrupole_coupling_size_MHz": 38.6, "highest_NQR_line_MHz": 6.32}, "Ge2": {"Vzz_1e21_V_per_m2": -10.5, "asymmetry": 0.51, "isotope": "73Ge", "quadrupole_coupling_size_MHz": 49.6, "highest_NQR_line_MHz": 8.09}, "O1": {"Vzz_1e21_V_per_m2": 6.92, "asymmetry": 0.71, "isotope": "17O", "quadrupole_coupling_size_MHz": 4.28, "highest_NQR_line_MHz": 1.19}, "O2": {"Vzz_1e21_V_per_m2": 9.34, "asymmetry": 0.76, "isotope": "17O", "quadrupole_coupling_size_MHz": 5.78, "highest_NQR_line_MHz": 1.59}, "O3": {"Vzz_1e21_V_per_m2": 8.32, "asymmetry": 0.66, "isotope": "17O", "quadrupole_coupling_size_MHz": 5.15, "highest_NQR_line_MHz": 1.44}, "O4": {"Vzz_1e21_V_per_m2": 10.6, "asymmetry": 0.43, "isotope": "17O", "quadrupole_coupling_size_MHz": 6.53, "highest_NQR_line_MHz": 1.9}, "O5": {"Vzz_1e21_V_per_m2": 9.53, "asymmetry": 0.38, "isotope": "17O", "quadrupole_coupling_size_MHz": 5.9, "highest_NQR_line_MHz": 1.72}, "O6": {"Vzz_1e21_V_per_m2": 10.4, "asymmetry": 0.86, "isotope": "17O", "quadrupole_coupling_size_MHz": 6.42, "highest_NQR_line_MHz": 1.74}}}, "ground_state": {"method": "r²SCAN+U", "program": "dft", "energy_above_hull_meV_per_atom": 26, "magnetic_order": "antiferromagnetic"}, "notes_on_the_results": {"notes": ["By Löwdin's projections, Cu's d orbitals hold 9.25 electrons, and dxy + dx²−y² − (dxz + dyz)/2 − dz² is −0.65, with z along the axis of Vzz. These counts move charge from anions to cations, so they compare only between sites with like neighbours, and to about 0.03 electron. A positive imbalance makes Vzz more positive, but uneven p orbitals, which aren't counted, often outweigh it.", "Where the asymmetry is near 1, Vzz's sign and axis say little.", "The remaining notes are on the crystal's structure and ground state.", "The electrons with a U may settle in several states, and this is the lowest that a search found in this cell."]}, "run_times": {"this_property": ["r²SCAN+U single point with electric field gradients (40 atoms, 84 k-points, spin-polarised): 2.0 min on 16 vCPUs (AMD EPYC).", "r²SCAN+U single point (40 atoms, 84 k-points, spin-polarised): 2.1 min on 16 vCPUs (AMD EPYC).", "Together these used 67 vCPU-minutes."]}}